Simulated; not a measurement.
{"formula": "Ti5MnRu6", "space_group": "Immm", "property": "relaxed structure and formation energy", "method": {"name": "r²SCAN", "program": "dft", "known_error": "On magnetic metals in our tests, it missed measured formation enthalpies by 0.08 eV per atom and volumes by 2% on average. Its competing phases and elements may have used any of our builds. Put on one zero, their energies agreed within 0.13 meV per atom in nine of ten, but about one magnetic run in fifty ended in another state."}, "notes": ["A learned potential took the relaxation's first steps, and DFT finished it. No distortion of lower symmetry was looked for, except any that an order of spins or orbitals brings, so the crystal may be unstable against one.", "The hull is built from a list of measured and predicted phases of these elements, in the same method. Most of those were relaxed by a learned potential and then loosely by DFT, which in a few left the potential's cell as it was.", "In our tests the cohesive energies of 22 transition metals missed by 0.4 eV per atom on average, and a compound carries its elements' errors in proportion.", "The states at the Fermi level are averaged over about 0.1 eV.", "A label such as Ti1 counts that element's sites, in the structure's order.", "The formation energy is relative to ω-Ti (lower in r²SCAN than its usual form), antiferromagnetic δ-Mn (lower in r²SCAN than its usual form) and hcp Ru.", "Our list of phases has no other structure of this formula, so none was compared.", "r²SCAN can give a metal moments that are too large, or that the real one lacks, and can choose the wrong order."], "structure": {"cell": {"a": 4.32, "b": 6.133, "c": 12.944}, "sites": [["Ti", "2a", 0, 0, 0], ["Ti", "4i", 0, 0, 0.3388], ["Ti", "4j", 0.5, 0, 0.1682], ["Mn", "2d", 0.5, 0, 0.5], ["Ru", "4h", 0, 0.2558, 0.5], ["Ru", "8l", 0, 0.2481, 0.1681]], "relaxed_in": "r²SCAN", "before_relaxation": {"source": "a calculated one from the Alexandria database", "space_group": "Immm", "cell": {"a": 4.339, "b": 6.157, "c": 13.006}, "sites": [["Ti", "2a", 0, 0, 0], ["Ti", "4i", 0, 0, 0.3392], ["Ti", "4j", 0.5, 0, 0.1684], ["Mn", "2d", 0.5, 0, 0.5], ["Ru", "4h", 0, 0.2549, 0.5], ["Ru", "8l", 0, 0.2485, 0.1677]]}}, "values": {"formation_energy_eV_per_atom": -0.715, "energy_above_hull_meV_per_atom": 4, "cohesive_energy_eV_per_atom": 6.08, "band_gap_eV": 0.0, "states_at_fermi_level_per_eV_per_atom": 0.52, "unenhanced_sommerfeld_coefficient_mJ_per_K2_per_mol_of_atoms": 1.22, "density_g_per_cm3": 8.72, "volume_Å3_per_atom": 14.29, "magnetic_order": "ferromagnetic", "kind_of_order_is_decided_in_this_method": true, "net_moment_μB_per_formula_unit": 3.87, "dimensions_of_bonding": 3, "is_polar": false, "nearest_neighbours_Å": {"Ti–Ru": 2.61, "Mn–Ru": 2.67}, "neighbours": {"Ti1": "8 Ru (4 at 2.63 and 4 at 2.66 Å), 2 Mn at 3.07 Å and 4 Ti at 3.07 Å", "Ti2": "8 Ru (2 at 2.61, 4 at 2.66 and 2 at 2.68 Å), 2 Mn at 3.00 Å and 4 Ti (2 at 3.07 and 2 at 3.09 Å)", "Ti3": "8 Ru (2 at 2.62 and 6 at 2.64 Å) and 6 Ti (4 at 3.07 and 2 at 3.09 Å)", "Mn": "8 Ru at 2.67 Å and 6 Ti (4 at 3.00 and 2 at 3.07 Å)", "Ru1": "6 Ti (2 at 2.61, 2 at 2.63 and 2 at 2.64 Å), 2 Mn at 2.67 Å and 6 Ru (1 at 3.00, 4 at 3.07 and 1 at 3.14 Å)", "Ru2": "7 Ti at 2.62 to 2.68 Å, 1 Mn at 2.67 Å and 6 Ru at 3.03 to 3.09 Å"}, "lowest_mixture_of_other_formulas": [{"formula": "TiRu", "space_group": "Pm-3m", "share_of_atoms": 0.833, "formation_energy_eV_per_atom": -0.839, "structure_is_from": "the Materials Project"}, {"formula": "MnRu", "space_group": "Pm-3m", "share_of_atoms": 0.167, "formation_energy_eV_per_atom": -0.122, "structure_is_by_analogy": true}], "energy_above_that_mixture_meV_per_atom": 4}, "run_times": {"relaxation_and_ground_state": ["The learned potential PET-OMat, first guess at the structure, which DFT may not use (12 atoms): 9 s on 4 vCPUs (AMD EPYC).", "r²SCAN single point, 2 runs (12 atoms, spin-polarised): 15 s (48 k-points) and 31 s (243 k-points, light settings) on 4 vCPUs (Intel Xeon).", "r²SCAN single point, 14 runs (spin-polarised): from 6 s (12 atoms, 320 k-points, light settings) to 5.8 min (48 atoms, 144 k-points) on 16 vCPUs, summing to 11 min.", "r²SCAN relaxation, 4 runs (spin-polarised): from 14 s (12 atoms, 240 k-points, 5 steps) to 86 s (48 atoms, 81 k-points, 4 steps) on 16 vCPUs (AMD EPYC), summing to 3.2 min.", "r²SCAN single point with band energies (12 atoms, 576 k-points, bands at 220 k-points, spin-polarised): 33 s on 16 vCPUs (AMD EPYC).", "Together these used 4.1 vCPU-hours."]}}